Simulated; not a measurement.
{"formula": "TlAgTeF6", "space_group": "P3", "property": "relaxed structure and formation energy", "method": {"name": "r²SCAN", "program": "our DFT code", "known_error": "On oxides and halides in our tests, it missed measured formation enthalpies by 0.07 eV per atom and volumes by 1% on average. Its competing phases and elements may have used any of our builds. Put on one zero, their energies agreed within 0.13 meV per atom in nine of ten, but about one magnetic run in fifty ended in another state."}, "notes": ["The values with spin–orbit coupling rest on a further run, with no atom moved. All the others leave it out. In our tests on six compounds, our DFT code and VASP differed by 0.01 eV per atom on average in the coupling's effect on the formation energy.", "The hull is built from a list of measured and predicted phases of these elements, in the same method. Most of those were relaxed by a learned potential and then loosely by DFT, which in a few left the potential's cell as it was.", "In our tests the cohesive energies of 22 transition metals missed by 0.4 eV per atom on average, and a compound carries its elements' errors in proportion.", "Without spin–orbit coupling, which lowers free atoms of Tl, Pb, Bi and Po, the cohesive energy is too high.", "A label such as F1 counts that element's sites, in the structure's order.", "The formation energy is relative to hcp Tl, fcc Ag, trigonal Te and F₂ molecules.", "Our list of phases has no other structure of this formula, so none was compared.", "r²SCAN puts Cu's and Ag's filled d levels too high, so such a compound's gap is typically 1 to 2 eV too narrow, and can close.", "With spin–orbit coupling a gap in r²SCAN is usually too narrow, so it needn't be nearer the real one than the gap without."], "values": {"formation_energy_eV_per_atom": -1.931, "energy_above_hull_meV_per_atom": 57, "cohesive_energy_eV_per_atom": 3.32, "band_gap_eV": 3.7, "gap_is_direct": false, "least_direct_gap_eV": 3.8, "density_g_per_cm3": 5.97, "volume_Å3_per_atom": 17.1, "magnetic_order": "none", "formation_energy_with_spin_orbit_eV_per_atom": -1.898, "band_gap_with_spin_orbit_eV": 3.53, "least_direct_gap_with_spin_orbit_eV": 3.59, "dimensions_of_bonding": 3, "is_polar": true, "nearest_neighbours_Å": {"Te–F": 1.95, "Ag–F": 2.33, "Tl–F": 2.78}, "neighbours": {"Tl": "9 F (3 at 2.78, 3 at 2.79 and 3 at 3.09 Å)", "Ag": "6 F (3 at 2.33 and 3 at 2.79 Å)", "Te": "6 F (3 at 1.95 and 3 at 2.20 Å)", "F1": "1 Te at 2.20 Å, 1 Ag at 2.33 Å (Te–F–Ag 110°) and 2 Tl at 2.78 and 3.09 Å", "F2": "1 Te at 1.95 Å, 1 Tl at 2.79 Å and 1 Ag at 2.79 Å"}, "lowest_mixture_of_other_formulas": [{"formula": "TlTeF5", "space_group": "Pnma", "share_of_atoms": 0.718, "formation_energy_eV_per_atom": -2.222, "structure_is_from": "the Materials Project"}, {"formula": "Ag5F4", "space_group": "C2/m", "share_of_atoms": 0.154, "formation_energy_eV_per_atom": -1.064, "structure_is_from": "our own calculations"}, {"formula": "TlAg2F5", "space_group": "Pnma", "share_of_atoms": 0.068, "formation_energy_eV_per_atom": -1.617, "structure_is_from": "Alexandria"}, {"formula": "AgTeF5", "space_group": "Pnma", "share_of_atoms": 0.06, "formation_energy_eV_per_atom": -1.963, "structure_is_by_analogy": true}], "energy_above_that_mixture_meV_per_atom": 57}, "structure": {"cell": {"a": 6.425, "c": 4.305}, "sites": [["Tl", "1a", 0, 0, 0], ["Ag", "1b", "1/3", "2/3", 0.468], ["Te", "1c", "2/3", "1/3", 0.4325], ["F", "3d", 0.3177, 0.0178, 0.5484], ["F", "3d", 0.4606, 0.3736, 0.1364]], "relaxed_in": "r²SCAN", "before_relaxation": {"source": "a calculated one from the Alexandria database", "space_group": "P1", "cell": {"a": 4.988, "b": 6.395, "c": 6.489, "alpha": 60.71, "beta": 89.77, "gamma": 89.73}, "sites": [["Tl", "1a", 0, 0, 0], ["Ag", "1a", 0.509, 0.3379, 0.3292], ["Te", "1a", 0.5069, 0.671, 0.6611], ["F", "1a", 0.2484, 0.455, 0.9021], ["F", "1a", 0.2505, 0.9245, 0.6292], ["F", "1a", 0.2599, 0.6368, 0.4388], ["F", "1a", 0.6462, 0.6848, 0.9746], ["F", "1a", 0.651, 0.986, 0.3288], ["F", "1a", 0.6534, 0.3379, 0.6874]]}}, "notes_on_the_results": {"notes": ["DFT reaches this structure both by itself and after a learned potential has taken the relaxation's first steps. No distortion of lower symmetry was looked for, except any that an order of spins or orbitals brings, so the crystal may be unstable against one.", "The crystal's relaxation began in space group P1 with 9 atoms in the primitive cell, and ended within 0.03 Å of the higher symmetry of space group P3.", "Through its 9 F, Tl shares faces with 2 Tl, edges with 3 Ag and 3 Te, and corners with 3 Ag and 3 Te. Through its 6 F, Ag shares edges with 3 Tl and 3 Te, and corners with 3 Tl. Through its 6 F, Te shares edges with 3 Tl and 3 Ag, and corners with 3 Tl.", "No moments survive from a start with parallel spins.", "The band gap is indirect, from L to a point near k = (0.33, 0.33, 0.01). The least direct gap lies at a point near k = (0.33, 0.33, 0.01). Here k is in the reciprocal axes of the conventional cell."]}, "run_times": {"relaxation_and_ground_state": ["The learned potential PET-MAD, first guess at the structure, which DFT may not use (9 atoms): 14 s on 4 vCPUs (AMD EPYC).", "Our DFT code, r²SCAN single point, 3 runs (9 atoms): from 8 s (45 k-points) to 34 s (64 k-points, spin-polarised) on 4 vCPUs (AMD EPYC), summing to 75 s.", "Our DFT code, r²SCAN relaxation, 2 runs (9 atoms): 8 s (270 k-points, 2 steps) and 17 s (72 k-points, 11 steps) on 16 vCPUs.", "Our DFT code, r²SCAN relaxation, 2 runs (9 atoms): 19 s (36 k-points, 8 steps) and 22 s (45 k-points, 6 steps) on 4 vCPUs (Intel Xeon).", "Our DFT code, r²SCAN single point with band energies (9 atoms, 72 k-points, bands at 246 k-points): 6 s on 16 vCPUs (AMD EPYC).", "Our DFT code, r²SCAN single point with band energies (9 atoms, 72 k-points, bands at 60 k-points): 12 s on 4 vCPUs (AMD EPYC).", "Our DFT code, r²SCAN+SOC single point with band energies, 2 runs (9 atoms, 45 k-points): 5 s (bands at 12 k-points) and 14 s (with a search for the band edges over many further k-points) on 16 vCPUs.", "Together these used 23 vCPU-minutes."]}}